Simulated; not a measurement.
{"formula": "Sr3Ti2O7", "space_group": "I4/mmm", "property": "point defect", "of": {"defect": "Sr vacancy", "site": ["Sr", "4e", 0, 0, 0.1843]}, "method": {"name": "r²SCAN supercell at one k-point, searched from several starting structures in PBEsol, corrected for its size, and set against HSE06's band edges, with the energies of the states that are stable or nearly so from a larger supercell of 240 atoms", "program": "VASP 6.6.1, with our DFT code for the band edges and the permittivity, and pydefect 0.10.1 for the correction", "known_error": "This sort of defect wasn't checked systematically, but donors' levels deeper than 0.1 eV were 0.4 eV from measured ones on average, and anion vacancies' 0.6 eV, and localised holes were up to 0.8 eV too deep; formation energies were 0.5 eV off for Schottky and Frenkel pairs, nearly all in halides, and a like calculation of neutral oxygen vacancies was 0.8 eV off; those tests had no larger supercell."}, "notes": ["At a charge of 0 or above, the vacancy's holes can bond the anions around it in many ways. So further starting structures brought those anions together, or moved one towards the empty site. The most promising new structures, if any, were also relaxed in r²SCAN, and count where it finds them clearly lower. A still lower one isn't ruled out.", "Only the nearest neighbours are listed, so longer bonds may be left out. An element's sites are numbered in the order in which the structure lists them. In such a compound of Ti, HSE06's gap may be too wide as well as too narrow, and the levels' depths err with it. The edges' error also passes into the formation energies of charged states, and of those with a shallow or localised carrier.", "The remaining notes are on the crystal's structure and ground state.", "The gap in r²SCAN is typically 20 to 30% too narrow, by our tests."], "caution": "Some of these results are doubtful; see the notes after them.", "structure": {"cell": {"a": 3.902, "c": 20.343}, "sites": [["Sr", "2a", 0, 0, 0], ["Sr", "4e", 0, 0, 0.1843], ["Ti", "4e", 0, 0, 0.4024], ["O", "2b", 0, 0, 0.5], ["O", "4e", 0, 0, 0.3064], ["O", "8g", 0, 0.5, 0.0961]], "relaxed_in": "r²SCAN", "starting_structure": "a measured one from the Crystallography Open Database"}, "values": {"host_band_gap_eV": 3.44, "stable_charges": null, "transition_levels": [{"charges": "+3/+2", "above_valence_band_eV": null, "below_conduction_band_eV": null}, {"charges": "+2/-1", "above_valence_band_eV": null, "below_conduction_band_eV": null}, {"charges": "-1/-2", "above_valence_band_eV": null, "below_conduction_band_eV": null}], "formation_energy_with_fermi_level_at_valence_band_top_eV": {"+3": 2.46, "+2": null, "0": 4.25, "-1": null, "-2": 5.14}, "formation_energy_with_fermi_level_in_mid_gap_eV": 1.7, "growth_for_these_energies": {"favours_the_defect": "most", "chemical_potentials_from_elements_at_0_K_eV": {"Sr": -5.08}, "in_equilibrium_with": ["O₂ gas at 1000 K and 1 bar", "solid Sr₄Ti₃O₁₀ from the Materials Project"]}, "opposite_growth": {"chemical_potentials_from_elements_at_0_K_eV": {"Sr": -0.61}, "in_equilibrium_with": ["solid Sr₂TiO₄ from the Materials Project", "solid Ti₂O from the Materials Project"], "adds_to_formation_energy_eV": 4.48}, "unpaired_electrons": {"+3": 1, "+2": 0, "-1": 1, "-2": 0}}, "ground_state": {"method": "r²SCAN", "program": "our DFT code", "energy_above_hull_meV_per_atom": 0, "magnetic_order": "none"}, "notes_on_the_results": {"notes": ["Charges from +4 to −2 were calculated, in a supercell of 108 atoms whose images lie 11.7 Å apart. There, at one mean-value k-point, away from Γ, VASP relaxed 67 defect structures with PBEsol, and then, with r²SCAN, the best at each charge that the defect held. A relaxation stops, often at its first step in the second functional, once it is predicted to gain under 4 meV more in the first or 8 meV in the second, and that gain is counted. One that runs out of steps may have up to 50 meV left. The size correction (after Kumagai and Oba) uses a static permittivity of 28 to 183 by axis. Each of two sites of Sr had its own search through the charges. The numbers here are for the site Sr2, on which the defect costs least in r²SCAN, to within 0.1 eV, in mid-gap.", "Aligned by the mean electrostatic potential, HSE06's valence-band top lies 0.71 eV below r²SCAN's, and its conduction-band bottom 0.41 eV above r²SCAN's, whose gap is 2.33 eV with the supercell's settings. Unless it is said below, a deep level stays put while those edges move, so its depth changes by that edge's shift.", "With r²SCAN, VASP also relaxed the states that are stable or nearly so in a larger supercell, of 240 atoms whose images lie 15.3 Å apart, and corrected them likewise. That changed their energies by −0.08 eV at +3, −0.09 eV at +2, −0.03 eV at 0, −0.02 eV at −1 with the hole trapped and −0.01 eV at −2. The results include those changes, while the structures, the relaxation that follows a capture and any other state's energy are the first cell's. Counting from the valence-band top, the first cell alone gave (+3/−1) unsettled at 0.50 eV; (−1/−2) at 0.60 eV. Not all of that is settled.", "At a charge of −2, its 9 nearest O (at first 2.48 to 2.77 Å away) move about 0.1 Å outwards. At a charge of +3, with one unpaired electron and 92% of the atoms' spin on two O, one O atom nearby moves 2.4 Å, and then has 1 O at 1.34 Å, while one other O atom moves 1.3 Å towards the site, and 4 atoms have between them formed 2 O–O bonds of 1.34 to 1.49 Å. At a charge of −1 the defect has the localised hole. 65% of its orbital is on one O, with 20% on another O nearby. The first O's bond to Ti, of 1.85 Å, lengthens by 0.22 Å, and its 4 bonds to Sr, of 2.71 Å, change by between −0.12 and +0.25 Å. The O moves 0.26 Å relative to those neighbours.", "At a charge of +2 it or the atoms near it can rearrange, but the best such structure that was found misses being stable by 0.18 eV where it comes nearest: one O atom nearby moves 1.8 Å towards the site, and then has 2 O at 1.48 Å.", "The following capture's numbers are only for information, and aren't settled, since the energy of one of its two charges isn't. At a charge of +3 the defect can capture an electron from the conduction-band bottom, which frees 2.74 eV. The atoms then rearrange, by 16.9 amu^½ Å in mass-weighted distance, and give 2.15 eV to phonons, so the emission peaks at 0.59 eV. Of that relaxation, 0.22 eV is the correction for the cell's size, mostly for the ions' polarisation beyond it. The motion and its forces are only those within the cell. An atom moves by 1.5 Å or more, so that distance is too long if a like site lies nearer. By the forces that set off that motion, the phonons' mean energy is 59 meV, and so the Huang–Rhys factor is 37. That makes the band 0.84 eV wide at half its height in the cold, and 0.93 eV at 300 K. The two states' parabolas cross 0.04 eV up, which is the classical barrier to capture without light. Any error in HSE06's gap passes into these energies. This capture is at the level (+3/+2), 0.70 eV above the valence-band top and 2.74 eV below the conduction-band bottom. That isn't among the levels above, since the state at a charge of +2 misses being stable by 0.18 eV where it comes nearest. In that state, one O atom nearby moves 1.8 Å towards the site, and then has 2 O at 1.48 Å.", "The levels on the other site are only for information, and are from r²SCAN's energies in the first supercell, counted from HSE06's valence-band top. On Sr1 it costs 0.82 eV more in mid-gap, and has (+2/−2) unsettled at 0.57 eV. So a lower state on another site may have been missed.", "These further numbers aren't settled. States at a charge of +4 and +1 aren't counted, since this method can't put a further, loosely held hole on the same footing as the trapped first one. If they are counted, then by r²SCAN's own states, at +4, +3, +2, +1, 0 and −2, without the trapped one, (+4/+3) lies 0.19 eV above the valence-band top, (+3/−2) lies 0.54 eV above the valence-band top and the metastable (+2/+1) lies 1.14 eV above the valence-band top. A carrier in a wide orbital is counted from its band edge there, and moves with it from r²SCAN to HSE06. The energy of so spread a hole depends on the cell. At its one k-point, the perfect crystal's highest filled level lies 0.12 eV below the valence-band top.", "The closed shell at a charge of +2 came out unstable beside a stable open one, from whose structure it wasn't started. So a lower form or spin of it may have been missed, and its energy and levels aren't settled. A hole traps itself beside it by 0.60 eV, and in the perfect crystal by 0.46 eV, so the defect hardly binds it, and the energy and levels at a charge of −1 aren't counted. A charge of +1 may be stable too, since there is only a bound on its energy.", "These numbers aren't settled, and are only for information. The charges that came out stable are +3, −1 and −2. With the Fermi level at the valence-band top, the formation energy came out at 3.16 eV at a charge of +2 and 4.53 eV at −1. A localised carrier's energy is from an orbital of the distorted cell without it, and moves with its band edge from r²SCAN to HSE06. Counted from the valence-band top, the runs put the level (+3/−1) at 0.52 eV and the level (−1/−2) at 0.60 eV.", "O₂ is taken as no richer than at 1000 K and 1 bar, and all else is at 0 K. With the Fermi level less than 0.87 eV below the conduction-band bottom its energy is below zero, so it would form until it had pushed the Fermi level back."]}, "run_times": {"this_property": ["Our DFT code, r²SCAN single point (12 atoms, 64 k-points): 7 s on 4 vCPUs (AMD EPYC).", "Our DFT code, HSE06 single point with band energies (12 atoms, 64 k-points, bands at 4 k-points): 12 min on 16 vCPUs (AMD EPYC).", "Our DFT code, r²SCAN single point with band energies (12 atoms, 144 k-points, bands at 4 k-points): 9 s on 4 vCPUs (AMD EPYC).", "Our DFT code, r²SCAN DFPT Γ-point phonons, permittivity and Born charges with their ground state (12 atoms, 100 k-points, further k-points of its own for the field's response): 16 s on 16 vCPUs (AMD EPYC).", "pydefect, finite-size charge corrections, 84 runs: 2 to 17 s each on 4 vCPUs, summing to 5.8 min.", "Its runs, timed or not, include those on the perfect crystal, and any on an element, but not those behind its hull of competing phases."]}}